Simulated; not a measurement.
{"formula": "C2H5N3NaO4PS", "space_group": "P-1", "property": "large polarons", "method": {"name": "r²SCAN+rVV10, by Fröhlich's model and Feynman's solution of it, from the band masses, the Born charges and the vibrations at Γ, with the response to a field in r²SCAN", "program": "dft", "known_error": "In our tests on six simple semiconductors and halides, the electrons' coupling lay within 20% of the value that follows from measurements in five (listed by Devreese, arXiv:cond-mat/0004497) and was half of it in CuCl (whose measured phonon we took from memory), and holes, edges of d or f bands and compounds of Pb, Bi or Po weren't tested."}, "notes": ["Masses are in electron masses, at the polar phonons' energy from each band edge, and α is the Fröhlich coupling. The model leaves out short-range forces, which can trap a carrier whatever its α.", "Here k is in the reciprocal vectors of the cell that is given.", "The remaining notes are on the crystal's structure and ground state.", "The gap in r²SCAN+rVV10 is typically 20 to 30% too narrow, by our tests."], "caution": "The crystal's structure or ground state is in some doubt; see the notes after the results.", "values": {"electron_frohlich_coupling": 6.04, "electron_polaron_binding_meV": null, "electron_polaron_mass_m_e": null, "hole_frohlich_coupling": 14.0, "hole_polaron_binding_meV": null, "hole_polaron_mass_m_e": null, "mean_longitudinal_polar_phonon_meV": 59}, "structure": {"cell": {"a": 5.771, "b": 6.635, "c": 10.362, "alpha": 91.76, "beta": 94.12, "gamma": 107.23}, "sites": [["Na", "2i", -0.0342, 0.3417, 0.2796], ["C", "2i", 0.2488, 1.0104, 0.1498], ["C", "2i", 0.3127, 0.7114, 0.0247], ["P", "2i", 0.4953, 0.2196, 0.7264], ["O", "2i", 0.166, 0.1625, 0.1424], ["O", "2i", 0.2614, 0.6064, 0.9197], ["O", "2i", 0.3641, 0.6558, 0.6004], ["O", "2i", 0.3238, 0.607, 0.3376], ["N", "2i", 0.1907, 0.8553, 0.0511], ["N", "2i", 0.4001, 0.9896, 0.2497], ["N", "2i", 0.4889, 0.6985, 0.1146], ["H", "2i", 0.0561, 0.8583, 0.9803], ["H", "2i", 0.3426, 0.6522, 0.5052], ["H", "2i", 0.4209, 0.4102, 0.9057], ["H", "2i", 0.4557, 0.5564, 0.6184], ["H", "2i", 0.5368, 0.8826, 0.6832], ["S", "2i", 0.1667, 0.1235, 0.6432]], "relaxed_in": "r²SCAN+rVV10", "starting_structure": "a calculated one from the Materials Project"}, "ground_state": {"method": "r²SCAN+rVV10", "program": "dft", "energy_above_hull_meV_per_atom": 99, "magnetic_order": "none"}, "notes_on_the_results": {"notes": ["ε∞ is 2.68 and ε₀ is 4.78, and 1/ε∞ − 1/ε₀, as a mean over directions, is 0.163. The longitudinal polar modes that screen most lie between 16 and 216 meV. One mean stands for them only roughly.", "Electrons, at a point near k = (−0.34, 0.08, 0.54): the conductivity mass is 4.7, and α uses ⟨√m⟩² = 4.7. Summed over the polar modes, α is 6.04, and with a mean phonon of 59 meV the length √(ħ/2mω) is 3.7 Å. The polaron is bound by 401 meV, and its mass is 49. With the band's anisotropy, the coupling adds to the polaron's mass, to first order, as α = 7.80 would in a round band. By direction and band, the masses run from about 1.9 to 12 or more, so one mass stands for them only roughly. The polaron's binding and mass count as no value, since so strongly coupled a carrier may well trap itself and hop, which a large polaron's model doesn't describe.", "Holes, at the zone-boundary point k = (0.5, 0, 0): the conductivity mass is 35, and α uses ⟨√m⟩² = 24. Summed over the polar modes, α is 14.03, and with a mean phonon of 59 meV the length √(ħ/2mω) is 1.6 Å. The polaron is bound by 1390 meV, and its mass is 28000. With the band's anisotropy, the coupling adds to the polaron's mass, to first order, as α = 17.55 would in a round band. By direction and band, the masses run from about 7.9 to 120 or more, so one mass stands for them only roughly. The polaron's binding and mass count as no value, since so strongly coupled a carrier may well trap itself and hop, which a large polaron's model doesn't describe. Many carriers would lie further from the edge than the band was followed, so the conductivity mass and the polaron's mass are rough.", "Each band within 0.12 eV of an edge is calculated out to 0.4 Å⁻¹ from it, and interpolated smoothly between the calculated directions. The conductivity mass is from the carriers' mean squared speed in those bands, by Boltzmann's weights. Their kT is set to two fifths of the phonons' energy, so that a parabolic band's current would be carried at that energy.", "For the coupling and the range of masses, a band is taken as a parabola in each direction, which understates α and the polaron's mass where it flattens further out. Where it doesn't reach the phonons' energy, the parabola is fitted where it comes nearest to that, and is rough. In the coupling, a split-off band counts by its Boltzmann factor at 300 K, or is left out if it's over 0.04 eV away and flat in some direction. A polaron's mass is the conductivity mass times the factor that Feynman's whole solution gives for the ellipsoid that best fits its band.", "The remaining notes are on the crystal's structure and ground state.", "The crystal's relaxation moved far from the starting structure."]}, "run_times": {"this_property": ["r²SCAN+rVV10 finite-difference Γ-point phonons with their ground state (34 atoms, 24 k-points): 8.5 min on 16 vCPUs (Intel Xeon).", "r²SCAN DFPT permittivity and Born charges with their ground state (34 atoms, 24 k-points, further k-points of its own for the field's response): 26 s on 16 vCPUs (Intel Xeon).", "r²SCAN+rVV10 single point with band energies, 3 runs (34 atoms, 24 k-points): from 3 s (bands at 1 k-point) to 26 s (bands at 189 k-points) on 16 vCPUs, summing to 44 s.", "Together these used 2.6 vCPU-hours."]}}